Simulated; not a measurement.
{"formula": "V4AuSnC2", "space_group": "P-6m2", "property": "Mössbauer parameters", "of": {"nucleus": "197Au"}, "method": {"name": "r²SCAN", "program": "dft", "known_error": "Those of linear gold(I) were 11 to 38% too small, and those of square-planar gold(III) up to 1.9 mm/s off, most of all where the measured one is near zero. These runs use the DFT code's usual PAW data, as the ground state did."}, "notes": ["The hyperfine field rests on the calculated magnetic order, leaves out its orbital and dipolar parts, which can be as large, and isn't given as a value. It has hardly been tested at this nucleus, and may be several times off.", "Spin–orbit coupling is left out, which can move the gradients at and beside Au and Sn. In our tests it moved some heavy elements' by next to nothing, and Bi's in Bi₂Se₃ by over half.", "The gradients are those of the magnetic state, whose order, uneven filling of the orbitals or slight distortion can give a site a gradient or an asymmetry that the structure's symmetry forbids.", "The line was fitted to shifts from −1.47 to +2.45 mm/s, so one outside that range may be further off."], "caution": "The crystal's structure or ground state is in some doubt; see the notes after the results.", "structure": {"cell": {"a": 3.016, "c": 13.083}, "sites": [["V", "2g", 0, 0, 0.3269], ["V", "2h", "1/3", "2/3", 0.1678], ["Au", "1a", 0, 0, 0], ["Sn", "1d", "1/3", "2/3", 0.5], ["C", "2i", "2/3", "1/3", 0.2459]], "relaxed_in": "r²SCAN", "starting_structure": "a calculated one from the Open Quantum Materials Database"}, "values": {"sites": {"Au": {"isomer_shift_mm_per_s": null, "quadrupole_splitting_mm_per_s": -2.48, "Vzz_1e21_V_per_m2": -23.4, "asymmetry": 0.04, "Vzz_axis": "along c", "contact_hyperfine_field_T": null}}}, "ground_state": {"method": "r²SCAN", "program": "dft", "energy_above_hull_meV_per_atom": 65, "magnetic_order": "antiferromagnetic", "kind_of_order_is_decided_in_this_method": false}, "notes_on_the_results": {"notes": ["The parameters are for atoms at rest. Velocities are for the γ ray of 77.3 keV. The splitting has the sign of eQVzz, for the ground level's tabulated quadrupole moment Q of +547 mb (Stone, IAEA, INDC(NDS)-0833, 2021).", "At Au the isomer shift comes out as +3.38 mm/s.", "At Au the calculation gives a contact hyperfine field of size 24.2 T.", "By Löwdin's projections in the DFT code, Au's d orbitals hold 9.61 electrons, and dxy + dx²−y² − (dxz + dyz)/2 − dz² is +0.07, with z along the axis of Vzz. These counts move charge from anions to cations, so they compare only between sites with like neighbours, and to about 0.03 electron. A positive imbalance makes Vzz more positive, but uneven p orbitals, which aren't counted, often outweigh it.", "The isomer shift is against a source in Pt, from the density at the nucleus by a straight line that is fitted to the measured shifts of 12 sites. It misses those by nearly a fifth of their range, so the shift isn't given as a value.", "The remaining notes are on the crystal's structure and ground state.", "The magnetic order is undecided, since the lowest states are too close to rank with confidence. DFT often gives a metal weak moments that the real one lacks, so this one's may not be real."]}, "run_times": {"this_property": ["r²SCAN single point with electric field gradients (16 atoms, 952 k-points, spin-polarised): 60 s on 16 vCPUs (Intel Xeon).", "r²SCAN single point with electric field gradients on a coarser k-mesh as a check (16 atoms, 462 k-points, spin-polarised): 2.3 min on 4 vCPUs (Intel Xeon).", "r²SCAN single point (16 atoms, 512 k-points, spin-polarised): 1.7 min on 16 vCPUs (AMD EPYC).", "Together these used 52 vCPU-minutes."]}}